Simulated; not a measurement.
{"property": "XPS core-level shifts at a defect", "host": "α-Al₂O₃", "formula": "Al2O3", "space_group": "R-3c", "defect": "C on a site of O next to C on a site of O", "symbol": "C_O–C_O(-2)", "charge": -2, "series": ["Core-level shifts of C in α-Al₂O₃", "Core-level shifts of the host's atoms around a guest on a site of O next to C on a site of O in α-Al₂O₃"], "method": "Every value is calculated by DFT, and not measured, in the plane-wave PAW program VASP 6.6.1. The cell has 190 sites, on a lattice from r²SCAN in our DFT code, with one mean-value k-point, a cutoff of 410 eV and the PAW files Al_GW, C and O. The start is the lowest state of this charge in an earlier search of many sites, shapes and spins, in r²SCAN and HSE06. Its relaxation is in the meta-GGA r²SCAN, as a closed shell. That state's bonds, charges and core levels are used to choose at most three atoms, within 5.5 Å of the defect. On that structure, r²SCAN, the screened hybrid HSE06 and the GGA PBEsol give each one's binding energy as the difference of two total energies (ΔSCF), without and with a whole core hole. Its electron leaves the cell, the valence electrons relax, and the atoms and the other core electrons are held. The hole has no spin, and there is no spin–orbit coupling. Such an energy holds a constant of the PAW file, so only its shift is given, from a reference in the same supercell. Our own code aligns each cell with the perfect one by its far atoms' core levels, and takes out the potential of a charged defect's images, as Kumagai and Oba's point charges (Phys. Rev. B 89, 195205) in the crystal's calculated static permittivity. Bader charges are from critic2, with the smooth valence density summed in the whole density's basins, so they can differ from all-electron ones. The warm-ups start from neutral atoms' density, which in a charged cell draws a harmless warning from VASP's mixer (BRMIX).", "definitions": "A positive shift is to a higher binding energy. It's that between two peaks of one sample, with one Fermi level, in the limit of few defects. A defect that moves the Fermi level also moves all the peaks together, which isn't counted. A charged defect's own potential is counted, with no screening by free carriers or by a nearby defect of the other sign. The initial-state part is from the Kohn–Sham core level in the ground state, and the screening part is the rest, which is negative where the electrons screen the hole better than at the reference. The final state is the one that an SCF with a closed shell reached, and there are no satellites, widths or intensities. Few atoms lie beside a dilute defect, so a shift doesn't show that its peak could be seen. A small v is a vacancy.", "lab_check": "This method missed its lab check, whose mark was a mean miss of 25%. On 36 shifts of a host's atom with one or two known bonds changed, r²SCAN's mean miss was 0.63 eV, or 56% of the measured shifts' mean size (59% in HSE06 and 52% in PBEsol). Of the 34 that were measured at 0.3 eV or more, it gave 33 the right sign and 1 almost no shift, but it gave the smaller shift of Si–H in silicon the wrong sign. All are lines of O, C, Si, Ge or As, so no metal's line was checked, and none was measured at a lone defect in a bulk crystal. They are of the same bond at a surface, at an interface or in a film, where its strain, screening and charge differ. Our shift was too large in 13 of the 14 where our defect was charged (mostly O–H), and too small in 15 of the 22 where it was neutral. On 6 shifts between two forms of a guest, mostly in heavily doped or implanted samples, r²SCAN's mean miss was 2.55 eV (89%), with every sign right. Most of that miss is from two shifts in SiO₂ between forms of opposite charge, which it made about 2.5 times too large.", "known_error": "In our tests in r²SCAN, a cell about twice as large moved 35 shifts at 16 charged defects by a mean 0.02 eV (1.5% of their mean size) and at most 0.08, and 12 shifts at 6 neutral ones by a mean 0.04 eV (6%) and at most 0.15, at a deep defect in silicon. A cutoff of 600 eV with harder PAW files for the light elements moved 20 shifts by a mean 0.01 eV (0.7%). Like atoms' core levels in the perfect cells differ by up to 0.04 eV, and mostly by under 0.01, so a shift of under 0.1 eV means little. Searching 61 defects again, with three times the random moves, found a lower state at 7 of their 183 stable charges (4%).", "notes": ["In our tests on a few gas molecules, the frozen core of this PAW file for Al put two Al 2p shifts a mean 0.15 eV (12%) off all-electron ΔSCF's in PySCF."], "lines": [{"line": "C 1s", "atom": "C1", "which": "the defect's own C", "neighbours_in_r²SCAN": "4 Al at 1.86 to 2.20 Å and 1 C at 1.90 Å", "Bader_charge_in_r²SCAN_e": -2.25, "against": "the line of C_Al(+1) in the same crystal", "note": "With the hole in the reference the lowest empty level lies only 0.16 eV in r²SCAN and 0.14 eV in PBEsol above the highest filled one, at this k-point. So some charge may have fallen towards that hole, or another final state may lie close by, and this shift is less sure.", "shift_eV": {"r²SCAN": -12.27, "HSE06": -12.52, "PBEsol": -11.34}, "agreement_between_methods": "The three methods agree on the sign. They span 1.18 eV, or 10% of their mean size.", "parts_in_r²SCAN_eV": {"initial_state": -11.38, "screening": -0.89}, "alignment_and_images_included_in_r²SCAN_eV": -0.97, "reference_sites_in_r²SCAN": [{"neighbours": "3 O at 1.30 Å", "Bader_charge_e": 2.31}]}, {"line": "C 1s", "atom": "C2", "which": "the defect's own C", "neighbours_in_r²SCAN": "4 Al at 1.89 to 2.05 Å and 1 C at 1.90 Å", "Bader_charge_in_r²SCAN_e": -2.17, "against": "the line of C_Al(+1) in the same crystal", "note": "With the hole in the reference the lowest empty level lies only 0.16 eV in r²SCAN and 0.14 eV in PBEsol above the highest filled one, at this k-point. So some charge may have fallen towards that hole, or another final state may lie close by, and this shift is less sure.", "shift_eV": {"r²SCAN": -11.91, "HSE06": -12.13, "PBEsol": -11.0}, "agreement_between_methods": "The three methods agree on the sign. They span 1.13 eV, or 10% of their mean size.", "parts_in_r²SCAN_eV": {"initial_state": -11.01, "screening": -0.9}, "alignment_and_images_included_in_r²SCAN_eV": -0.97, "reference_sites_in_r²SCAN": [{"neighbours": "3 O at 1.30 Å", "Bader_charge_e": 2.31}]}, {"line": "Al 2p", "atom": "Al3", "which": "the Al whose bonds the defect changes most, or one of several such, which is on or near a site of its own, 1.9 Å from the nearest part of the defect", "neighbours_in_r²SCAN": "3 O at 1.83 to 1.92 Å and 2 C at 1.86 to 1.93 Å", "Bader_charge_in_r²SCAN_e": 2.43, "against": "the line of Al in the perfect crystal", "shift_eV": {"r²SCAN": -2.88, "HSE06": -2.83, "PBEsol": -2.7}, "agreement_between_methods": "The three methods agree on the sign. They span 0.18 eV, or 6% of their mean size.", "parts_in_r²SCAN_eV": {"initial_state": -2.51, "screening": -0.37}, "alignment_and_images_included_in_r²SCAN_eV": -0.67, "reference_sites_in_r²SCAN": [{"neighbours": "6 O at 1.86 to 1.97 Å", "Bader_charge_e": 2.51}]}], "structure_in_r²SCAN": {"shape": "One C lies 0.42 Å from a 4-fold site of O, with 4 Al at 1.86 to 2.20 Å and 1 C at 1.90 Å. One C lies 0.42 Å from a 4-fold site of O, with 4 Al at 1.89 to 2.05 Å and 1 C at 1.90 Å. Those two atoms are 1.90 Å apart.", "largest_force_eV_per_Å": 0.02, "triplet_above_the_closed_shell_at_this_structure_and_k_point_eV": 3.27, "nearest_and_most_shifted_atoms": {"columns": "atom, x, y and z (Å from the defect's middle), Bader charge (e), and initial-state shift (eV; Al 2p, C 1s and O 1s) from its own site in the perfect crystal, or for one of the defect's own atoms from its reference", "rows": ["C1 -0.321 -0.479 0.757 -2.25 -11.38", "C2 0.321 0.479 -0.757 -2.17 -11.01", "Al3 1.502 -0.549 0.380 +2.43 -2.51", "Al4 -1.188 0.763 -1.850 +2.46 -1.69", "Al5 -1.098 0.846 1.861 +2.45 -1.78", "Al6 -1.013 -1.914 -0.344 +2.47 -1.81", "Al7 1.202 2.112 -0.179 +2.45 -1.50", "Al8 1.135 -0.667 -2.254 +2.48 -1.45", "Al9 -1.096 -1.881 2.262 +2.50 -0.66", "O10 0.551 -2.083 -1.208 -1.67 -1.93", "O11 -2.179 -0.659 -1.166 -1.69 -1.16", "O12 2.129 0.963 1.210 -1.69 -1.13", "O13 -0.185 2.318 1.218 -1.69 -1.15", "O14 2.817 -0.664 -1.014 -1.69 -0.90", "O15 -2.621 -1.989 1.096 -1.68 -1.04", "O16 -0.376 -3.270 1.095 -1.68 -0.91"]}, "references": {"C_Al(+1)": "One C lies 0.86 Å from a 6-fold site of Al, with 3 O at 1.30 Å."}, "primitive_cell_Å": ["-4.7596 0.0000 0.0000", "2.3798 -4.1219 0.0000", "-2.3798 1.3740 4.3321"], "supercell_matrix": [[-2, -3, -1], [0, 2, -1], [3, 0, -1]], "nearest_image_Å": 12.7}, "run_times": ["r²SCAN relaxation in VASP, with core levels and a triplet's single point, 2 runs (190 atoms): 694 to 718 s each on 16 vCPUs (AMD EPYC).", "r²SCAN relaxation of the perfect cell in VASP, with core levels and Bader charges (190 atoms): 284 s on 16 vCPUs (AMD EPYC).", "r²SCAN single point in VASP, and its Bader charges in critic2, 3 runs (190 atoms): 219 to 226 s each on 16 vCPUs (AMD EPYC).", "r²SCAN single points without a core hole and with each, in VASP, from a semilocal warm-up, 4 runs (190 atoms): 305 to 676 s each on 16 vCPUs (AMD EPYC, Intel Xeon).", "HSE06 single point without a core hole, in VASP, from a semilocal warm-up, 3 runs (190 atoms): 979 to 1,165 s each on 16 vCPUs (AMD EPYC).", "HSE06 single point with a core hole, in VASP, from a semilocal warm-up, 6 runs (190 atoms): 1,086 to 2,339 s each on 16 vCPUs (AMD EPYC, Intel Xeon).", "PBEsol single points without a core hole and with each, in VASP, from a semilocal warm-up, 4 runs (190 atoms): 150 to 396 s each on 16 vCPUs (AMD EPYC).", "PBEsol single point without a core hole, in VASP, from a semilocal warm-up (190 atoms): 63 s on 16 vCPUs (Intel Xeon)."]}